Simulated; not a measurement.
{"formula": "In2AlCrO6", "space_group": "R3", "property": "band gap", "method": {"name": "HSE06, without phonons or spin–orbit coupling", "program": "dft", "known_error": "In our tests on 44 magnetic insulators of 3d metals, HSE06 missed the measured gap, mostly an edge of absorption, by 0.7 eV on average, and was usually too wide."}, "notes": ["The least direct gap is taken within one spin.", "Excitations within a partly filled d shell can absorb light far below this gap.", "HSE06 with spin–orbit coupling isn't set up here for magnets.", "Spin–orbit coupling, which is left out, may change this gap.", "Coordinates of k are in the reciprocal axes of the conventional cell.", "The remaining notes are on the crystal's structure and ground state.", "r²SCAN+U can choose the wrong magnetic order, or give one to a crystal that really has none."], "caution": "The crystal's structure or ground state is in some doubt; see the notes after the results.", "values": {"band_gap_eV": 3.46, "gap_type": "indirect", "valence_top_at": "zone-boundary point k = (0, 0.5, 1)", "conduction_bottom_at": "Γ", "least_direct_gap_eV": 4.07, "least_direct_gap_at": "Γ", "band_gap_with_spin_orbit_eV": null, "sizes_of_the_largest_moments_within_atomic_spheres_μB": {"Cr": 2.46}}, "structure": {"cell": {"a": 5.201, "c": 13.564}, "sites": [["In", "3a", 0, 0, 0], ["In", "3a", 0, 0, 0.5], ["Al", "3a", 0, 0, 0.2175], ["Cr", "3a", 0, 0, 0.7161], ["O", "9b", 0.0572, 0.3388, 0.2875], ["O", "9b", 0.0652, 0.7106, 0.7908]], "relaxed_in": "r²SCAN+U (U = 1 eV on Cr)", "starting_structure": "a calculated one from the Alexandria database"}, "ground_state": {"method": "r²SCAN+U", "program": "dft", "energy_above_hull_meV_per_atom": 53, "band_gap_eV": 2.29, "magnetic_order": "ferromagnetic", "kind_of_order_is_decided_in_this_method": false}, "notes_on_the_results": {"notes": ["Both edges belong to the majority spin.", "The remaining notes are on the crystal's structure and ground state.", "The magnetic order is undecided, since the lowest states are too close to rank with confidence.", "The gap depends on the order: in r²SCAN+U and on the same k-points, another state, with opposed spins and no net moment, has a gap that is 0.16 eV wider."]}, "run_times": {"this_property": ["HSE06 single point (10 atoms, 4×4×4 k-mesh, spin-polarised): 17 s on 16 vCPUs (Intel Xeon)."]}}